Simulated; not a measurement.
{"material": "amorphous Ge₂₈Sb₁₉Se₂₇Te₂₆", "family": "infrared chalcogenide glasses", "design": {"base": "Ge", "second": "Te", "second_percent": 26, "third": "Sb", "third_percent": 19, "fourth": "Se", "fourth_percent": 27}, "nominal_atomic_percent": {"Ge": 28.0, "Sb": 19.0, "Se": 27.0, "Te": 26.0}, "method": "One cell of this glass, which learned potentials quenched from the melt and DFT then relaxed. One cell's values scatter about the glass's. The melts were cooled under a load, which was chosen to bring six trial glasses near their measured densities. So fast a quench leaves more disorder than a real glass has, and the composition may really crystallise or unmix. VASP then calculated the cells in r²SCAN+rVV10 at one k-point, without spin. A cell counts as relaxed if no force is over 0.15 eV/Å. A learned potential proposes how the ions follow a strain or a field, and directions in which it slides are pinned. That can leave one cell's modulus a fifth too high. The moduli are Voigt's averages, an upper bound. Neighbours are counted within 0.4 Å of the sum of their covalent radii but not across four-membered rings, and their means are over the atoms. The mean bond length averages each kind of bond's median. The formation energy is from the elements' crystals and molecules, whose runs had their own cutoff and k-meshes, with no correction. The electrons' responses are plain r²SCAN's. The spectrum is of independent electrons on a finer mesh, with the empty bands raised by HSE06's shift. Tauc's line is fitted where α is 100,000 to 400,000 per cm. The index is at 1550 nm, from that spectrum alone. The index leaves out the defects' absorption, below the Tauc gap or under 0.25 eV in r²SCAN. A nearly gapless cell's index can be a fifth from the others'.", "check_against_measurements": {"summary": "Against measurements on chalcogenide films and glasses, this method's mean error, and its root-mean-square error in a change, were: density 3% low and 4% (32 cases, and 1 with no value); Young's modulus 14% low and 20% (32 cases); index 7% high and 11% (18 cases); dielectric constant κ 4% high and 24% (8 cases, and 2 with no value); Tauc gap 22% low and 29% (27 cases). Over amorphous materials of all sorts, they were 1% high and 2% for 50 bond lengths, and 1% high and 13% for 53 coordination numbers. Between like materials the Tauc gap did no better than predicting no change. There were too few cases to judge dielectric constant κ. No formation energy or thermal conductivity was compared.", "properties": {"density": {"bar": "met", "least_change_taken_as_resolved": "10%"}, "Young's modulus": {"bar": "missed, with an error in a change of 20%, against a bar of 13% and 44% for predicting no change", "least_change_taken_as_resolved": "22%"}, "refractive index": {"bar": "missed, with an error in a change of 11%, against a bar of 3.5% and 22% for predicting no change", "least_change_taken_as_resolved": "13%"}, "mean bond length": {"bar": "missed, with an error in a change of 2.7% among films, against a bar of 2% and 22% for predicting no change", "least_change_taken_as_resolved": "4%"}, "mean coordination number": {"bar": "missed, with an error in a change of 13% (15% among films), against a bar of 10% and 69% for predicting no change", "least_change_taken_as_resolved": "17%"}}, "failed": {"Tauc gap, between like materials": "an error in a change of 29%, against a bar of 9% and 24% for predicting no change"}}, "atoms_in_the_cell": {"Ge": 27, "Sb": 18, "Se": 26, "Te": 25}, "density_g_per_cm3": 5.349, "youngs_modulus_gpa": 22.88, "mean_coordination": 2.875, "mean_bond_length_angstrom": 2.666, "formation_energy_ev_per_atom": -0.044, "static_dielectric_constant": 28.758, "refractive_index": 4.29, "tauc_gap_ev": 0.732, "bulk_modulus_gpa": 18.503, "shear_modulus_gpa": 8.841, "electronic_dielectric_constant": 15.032, "hse06_gap_between_levels_at_gamma_ev": 0.853, "failures": [], "structure_from_the_learned_potential": {"cubic_cell_side_angstrom": 14.28, "positions_angstrom": {"Ge": [[12.108, 1.857, 12.166], [2.963, 2.479, 0.332], [14.26, 2.893, 8.496], [6.731, 1.104, 0.483], [1.122, 9.942, 0.4], [11.658, 2.981, 6.099], [10.895, 8.977, 1.732], [11.07, 5.658, 1.105], [8.549, 9.569, 9.64], [6.078, 9.718, 2.773], [2.165, 3.876, 11.335], [9.208, 7.41, 12.163], [4.033, 13.147, 0.979], [8.236, 9.445, 13.282], [14.162, 10.932, 2.61], [7.579, 3.286, 14.105], [13.207, 7.249, 3.624], [6.505, 8.044, 9.694], [8.97, 1.005, 5.817], [0.842, 4.587, 5.415], [2.733, 6.265, 2.578], [11.447, 0.558, 8.584], [9.647, 1.04, 12.386], [10.288, 1.926, 2.67], [12.959, 0.805, 5.639], [3.854, 0.942, 9.392], [7.266, 0.99, 9.249]], "Sb": [[4.62, 2.908, 5.997], [14.022, 10.2, 6.299], [2.284, 7.047, 8.61], [0.604, 0.048, 13.866], [7.884, 9.256, 5.804], [8.828, 14.01, 2.923], [14.227, 5.116, 12.354], [0.639, 9.959, 10.281], [3.792, 11.519, 9.37], [11.799, 12.061, 12.242], [9.851, 7.268, 5.233], [3.999, 9.227, 5.67], [8.526, 13.544, 14.207], [6.407, 5.454, 1.0], [7.51, 5.074, 7.399], [4.778, 6.479, 13.051], [4.959, 0.045, 5.562], [7.71, 5.496, 4.485]], "Se": [[2.256, 6.391, 6.029], [7.21, 13.965, 7.015], [5.478, 13.778, 10.395], [9.567, 6.591, 7.775], [10.916, 13.725, 6.304], [5.685, 7.599, 3.81], [10.74, 5.82, 12.927], [13.175, 4.752, 6.915], [2.105, 9.96, 7.54], [10.026, 10.563, 0.166], [2.088, 1.478, 10.966], [5.653, 6.937, 7.756], [7.849, 10.99, 11.477], [9.91, 3.059, 0.554], [8.111, 10.655, 3.6], [9.255, 7.294, 1.936], [10.489, 8.517, 10.526], [2.03, 4.382, 8.979], [6.604, 1.092, 2.897], [14.174, 7.548, 9.524], [7.383, 6.238, 11.091], [4.641, 0.818, 13.657], [5.156, 2.796, 8.579], [12.9, 7.763, 1.174], [8.116, 2.83, 11.777], [4.417, 4.066, 12.074]], "Te": [[0.501, 12.454, 4.774], [4.385, 3.861, 2.227], [12.38, 13.284, 0.477], [5.644, 10.848, 7.404], [1.871, 2.239, 5.808], [9.79, 2.722, 7.981], [2.799, 13.788, 7.467], [1.129, 8.789, 3.747], [13.447, 9.703, 12.741], [12.794, 1.266, 2.994], [9.562, 13.695, 10.168], [0.307, 4.932, 2.878], [11.69, 10.527, 3.663], [12.421, 3.847, 10.365], [2.335, 12.044, 13.367], [5.875, 9.61, 0.161], [9.564, 10.746, 7.556], [4.016, 11.15, 3.513], [13.097, 11.496, 8.786], [13.474, 3.044, 14.158], [2.162, 6.723, 14.236], [13.5, 14.085, 11.114], [10.349, 4.16, 4.117], [4.398, 9.069, 10.901], [2.16, 0.471, 2.175]]}}, "structure_relaxed_by_dft": {"cubic_cell_side_angstrom": 14.288, "positions_angstrom": {"Ge": [[11.989, 2.202, 11.737], [2.867, 2.729, 0.518], [0.304, 3.322, 8.515], [6.608, 1.055, 0.694], [1.171, 10.067, 0.326], [11.928, 2.944, 6.211], [10.805, 8.958, 1.586], [11.009, 5.676, 1.039], [8.405, 9.462, 9.497], [5.764, 9.898, 2.652], [2.364, 4.238, 11.294], [9.095, 7.36, 12.072], [3.898, 13.284, 1.04], [8.094, 9.384, 13.19], [14.013, 10.805, 2.543], [7.66, 3.14, 0.007], [13.125, 6.831, 3.401], [6.579, 7.734, 9.365], [8.874, 1.215, 6.062], [1.158, 4.313, 5.103], [2.826, 6.349, 2.815], [11.611, 14.219, 8.637], [9.802, 0.835, 12.706], [10.234, 1.745, 2.802], [12.961, 0.629, 5.677], [4.099, 1.142, 9.7], [7.525, 1.104, 9.528]], "Sb": [[4.716, 2.571, 6.023], [13.567, 10.187, 6.253], [2.344, 7.589, 8.314], [0.629, 0.3, 13.844], [7.528, 9.113, 5.658], [8.756, 13.724, 2.821], [0.159, 5.358, 12.419], [0.736, 10.618, 10.116], [3.933, 11.195, 9.82], [11.94, 12.299, 12.382], [9.636, 7.202, 5.159], [3.591, 9.235, 5.487], [8.119, 13.34, 14.277], [6.549, 5.358, 1.107], [7.928, 4.852, 7.702], [5.034, 6.605, 13.179], [5.039, 13.924, 6.048], [7.822, 4.976, 4.781]], "Se": [[2.877, 5.803, 5.566], [7.336, 13.89, 7.336], [5.759, 14.16, 10.776], [9.77, 6.665, 7.731], [10.741, 13.774, 6.093], [5.37, 7.822, 3.765], [10.579, 5.75, 12.884], [13.539, 4.847, 6.614], [1.686, 10.306, 7.437], [9.999, 10.487, 14.214], [2.146, 1.855, 10.97], [5.917, 6.721, 7.322], [7.327, 10.7, 11.314], [9.999, 2.922, 0.697], [7.842, 10.688, 3.506], [9.141, 7.291, 1.883], [10.383, 8.646, 10.55], [2.294, 4.86, 8.946], [6.536, 0.838, 3.092], [0.387, 8.008, 9.954], [7.49, 6.021, 10.864], [4.505, 1.016, 13.825], [5.168, 2.942, 8.566], [12.843, 7.749, 1.029], [8.207, 2.689, 12.021], [4.534, 4.188, 12.229]], "Te": [[0.234, 12.372, 4.723], [4.466, 3.953, 2.383], [12.605, 13.365, 0.662], [5.373, 10.612, 7.43], [1.958, 1.934, 5.852], [10.103, 2.713, 8.156], [2.983, 13.712, 8.083], [0.85, 8.592, 3.832], [13.525, 9.912, 12.677], [12.826, 1.399, 3.098], [9.46, 13.551, 10.271], [0.51, 4.747, 2.576], [11.443, 10.612, 3.448], [12.782, 4.51, 10.203], [2.35, 12.203, 13.324], [5.721, 9.812, 0.057], [9.355, 10.556, 7.35], [3.677, 11.303, 3.406], [12.467, 11.454, 8.663], [13.401, 3.112, 13.902], [2.455, 7.027, 14.218], [13.599, 14.251, 11.067], [10.434, 4.023, 4.205], [4.215, 8.316, 10.501], [2.025, 0.609, 2.231]]}}, "run_times": ["melt and quench on a learned NEP in LAMMPS, and an anneal on PET-MAD-S 1.6, 6 runs (96 to 104 atoms): 789 to 1,044 s each on 4 vCPUs (AMD EPYC).", "r²SCAN+rVV10 relaxation in VASP, 6 runs (96 to 104 atoms): 746 to 2,915 s each on 16 vCPUs (AMD EPYC, Intel Xeon).", "r²SCAN response to a field in VASP, 3 runs (96 to 104 atoms): 1,631 to 5,973 s each on 16 vCPUs (AMD EPYC, Intel Xeon).", "r²SCAN+rVV10 force constants in VASP, 2 runs (96 to 104 atoms): 694 to 702 s each on 16 vCPUs (AMD EPYC, Intel Xeon).", "r²SCAN+rVV10 elastic constants in VASP, 6 runs (96 to 104 atoms): 692 to 1,497 s each on 16 vCPUs (AMD EPYC, Intel Xeon).", "HSE06 levels in VASP, 4 runs (96 to 104 atoms): 147 to 268 s each on 16 vCPUs (AMD EPYC, Intel Xeon).", "r²SCAN optical spectrum in VASP, 4 runs (96 to 104 atoms): 448 to 1,194 s each on 16 vCPUs (AMD EPYC, Intel Xeon).", "r²SCAN response to a field in VASP, with no result: 57 s on 16 vCPUs (Intel Xeon)."]}